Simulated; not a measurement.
{"formula": "MgGa2Se4", "space_group": "R-3m", "property": "lattice thermal conductivity", "of": {"temperature_K": 600}, "method": {"name": "the phonons' Boltzmann equation with three-phonon, four-phonon and isotope scattering, and wave-like tunnelling between branches, on forces from r²SCAN+rVV10", "program": "The DFT code, phono3py 4.13 and FourPhonon 1.3, with our own scripts for the force constants", "known_error": "In our test of r²SCAN+rVV10 near 300 K on 14 crystals of layers or chains, and none of molecules, it was typically a factor of 1.4 from the measured value, and mostly too high."}, "notes": ["The crystal is taken as perfectly ordered, and any mixing of its elements on one kind of site, as in a solid solution, would usually lower the conductivity, and greatly if their masses differ widely.", "The conductivity is a mean over directions, for the perfect lattice as it is at 0 K, whether or not that survives to this temperature.", "The force constants were fitted to the forces in 114 randomly displaced supercells, with Born charges found by perturbation theory with r²SCAN.", "Across weak bonds the value is the least sure: in three layered crystals, other random supercells moved it by 11 to 24%, and the ratio of the best direction to the worst by up to 37%.", "The strongest bonds set the cubic forces' share, which says little of a loosely held atom.", "The carriers' medians are weighted by the heat that each mode carries, and that of the free path needn't be the product of the other two. These medians follow whichever modes still carry the heat, so more scattering can raise them.", "The carriers' speed along a direction is only its part that way, and the figures that name no direction are of the mean.", "Branches are counted from the lowest at each wavevector.", "The phonons' mesh has 1,521 wavevectors, and a listed mode's share of the heat is that of all its equivalent wavevectors together. The modes nearest Γ also stand for the longer waves that the mesh misses, so their shares, and those of the lowest frequencies, depend on the mesh. The four-phonon rates are sampled at random, so the lifetime and share of a mode that is scattered mostly that way can be far off.", "Tunnelling between branches is in the conductivity, and is left out of the shares of the heat and of the medians.", "An element's sites are numbered in the order in which the structure lists them.", "Wavevectors q are in the reciprocal axes of the conventional cell."], "caution": "The crystal's structure or ground state is in some doubt; see the notes after the results.", "structure": {"cell": {"a": 3.885, "c": 38.583}, "sites": [["Mg", "3a", 0, 0, 0], ["Ga", "6c", 0, 0, 0.237], ["Se", "6c", 0, 0, 0.1243], ["Se", "6c", 0, 0, 0.2968]], "relaxed_in": "r²SCAN+rVV10", "starting_structure": "a calculated one from the Alexandria database"}, "values": {"conductivity_W_per_m_K": 4.0, "conductivity_by_axis_W_per_m_K": {"a": 5.5, "b": 5.5, "c": 0.99}, "isotopically_pure_conductivity_W_per_m_K": 4.0, "conductivity_in_100_nm_grains_W_per_m_K": 2.9, "conductivity_by_axis_within_one_100_nm_grain_W_per_m_K": {"a": 4.2, "b": 4.2, "c": 0.5}, "frequency_below_which_heat_is_carried_in_100_nm_grains_cm-1": {"50%": 63, "90%": 107}, "percent_of_heat_by_the_lowest_three_branches_in_100_nm_grains": 50, "lattice_thermal_diffusivity_mm2_per_s": 2.3, "isochoric_heat_capacity_MJ_per_m3_K": 1.7, "heat_carriers": {"median_free_path_nm": 19, "median_speed_km_per_s": 2.1, "median_lifetime_ps": 7.8, "percent_of_heat_capacity_that_carries_half_the_heat": 2.8}, "heat_carriers_along_the_best_direction": {"median_speed_km_per_s": 1.7, "median_lifetime_ps": 7.2, "percent_of_heat_capacity_that_carries_half_the_heat": 2.0}, "heat_carriers_along_the_worst_direction": {"median_speed_km_per_s": 1.6, "median_lifetime_ps": 53, "percent_of_heat_capacity_that_carries_half_the_heat": 0.06}, "frequency_below_which_heat_is_carried_cm-1": {"50%": 54, "90%": 100}, "percent_of_heat_by_frequency_cm-1": {"0 to 20": 14, "20 to 40": 25, "40 to 60": 17, "60 to 80": 20, "80 to 100": 15, "100 to 120": 5, "120 to 140": 1, "over 140": 4}, "percent_of_heat_by_branch": {"1": 20, "2": 17, "3": 21, "4": 9, "5": 8, "6": 8, "7 to 21": 16}, "modes_that_carry_the_most_heat": [{"branch": 3, "at": "q = (1/13, 0, 0)", "equivalent_wavevectors": 6, "frequency_cm-1": 34, "speed_km_per_s": 4.2, "lifetime_ps": 25, "percent_of_heat": 2.5}, {"branch": 3, "at": "q = (1/13, 0, 1/3)", "equivalent_wavevectors": 6, "frequency_cm-1": 34, "speed_km_per_s": 4.2, "lifetime_ps": 25, "percent_of_heat": 2.2}, {"branch": 3, "at": "q = (0, 1/13, 1/3)", "equivalent_wavevectors": 6, "frequency_cm-1": 34, "speed_km_per_s": 4.1, "lifetime_ps": 23, "percent_of_heat": 1.9}, {"branch": 1, "at": "q = (1/13, 0, 0)", "equivalent_wavevectors": 6, "frequency_cm-1": 13, "speed_km_per_s": 2.1, "lifetime_ps": 71, "percent_of_heat": 1.9}, {"branch": 3, "at": "q = (0, 0, 1/3)", "equivalent_wavevectors": 2, "frequency_cm-1": 9, "speed_km_per_s": 3.1, "lifetime_ps": 320, "percent_of_heat": 1.8}, {"branch": 3, "at": "q = (1/13, 0, 2/3)", "equivalent_wavevectors": 6, "frequency_cm-1": 35, "speed_km_per_s": 4.0, "lifetime_ps": 25, "percent_of_heat": 1.5}, {"branch": 2, "at": "q = (1/13, 0, 0)", "equivalent_wavevectors": 6, "frequency_cm-1": 19, "speed_km_per_s": 2.3, "lifetime_ps": 46, "percent_of_heat": 1.3}, {"branch": 1, "at": "q = (0, 1/13, 1/3)", "equivalent_wavevectors": 6, "frequency_cm-1": 15, "speed_km_per_s": 2.1, "lifetime_ps": 59, "percent_of_heat": 1.3}], "heat_capacity_weighted_anharmonic_linewidth_percent_of_frequency": 2.8, "cubic_forces_at_classical_thermal_displacements_percent_of_harmonic": 26, "four_phonon_percent_of_heat_carrying_phonons_scattering": 17, "tunnelling_percent_of_conductivity": 3}, "ground_state": {"method": "r²SCAN+rVV10", "program": "dft", "energy_above_hull_meV_per_atom": 11, "magnetic_order": "none"}, "notes_on_the_results": {"notes": ["The conductivity would be 24% higher without four-phonon scattering, and 7% lower in the relaxation-time approximation.", "Our own correction for the longest sound waves, which phono3py's mesh samples poorly, gives 6% of the conductivity.", "The grains' walls are taken to scatter every phonon. The conductivity in grains includes 0.11 W/(m K) of tunnelling, which was calculated again with the walls' scattering added to the modes' widths. The values by axis within one grain include tunnelling.", "By the fitted force constants, the lowest optical mode at Γ is 36 cm⁻¹, moving the atoms mostly perpendicular to c, with 52% of its kinetic energy on Se (51% on Se1) and 48% on Ga; and the lowest mode of the waves that double the cell, at q = (0, 0, 3/2), is 16 cm⁻¹, moving the atoms mostly perpendicular to c, with 68% of its kinetic energy on Se (40% on Se2 and 28% on Se1) and 25% on Ga. Under 40 cm⁻¹ the fit can be off by tens of cm⁻¹, and can hide a weak instability. A mode can be low because its atoms are heavy, so these shares needn't show which atom is held most loosely.", "A separate calculation of its harmonic spectrum, by frozen waves, found no imaginary mode at its own wavevectors.", "The remaining notes are on the crystal's structure and ground state.", "The crystal lies 11 meV per atom above another structure of this formula, one built by analogy with a form of ZnGa₂Se₄, in space group I-4.", "At its size, the gap in r²SCAN+rVV10 is typically 20 to 40% too narrow, by our tests, and can be under half the real one."]}, "run_times": {"this_property": ["Drawing of randomly displaced supercells: 1 s on 4 vCPUs (AMD EPYC).", "r²SCAN+rVV10 single point, 104 runs: from 7 s (35 atoms, 10 k-points) to 27 s (35 atoms, 24 k-points) on 16 vCPUs, summing to 21 min.", "r²SCAN+rVV10 single point, 14 runs (21 atoms, 18 k-points): 19 to 25 s each on 4 vCPUs (AMD EPYC), summing to 5.3 min.", "r²SCAN DFPT permittivity and Born charges with their ground state (7 atoms, 256 k-points, 800-point k-mesh for the density and further k-points of its own for the field's response): 41 s on 16 vCPUs (AMD EPYC).", "phono3py and FourPhonon, phonon Boltzmann transport with three-phonon scattering and randomly sampled four-phonon processes, after a fit of force constants to given forces (7 atoms, 1,521 three-phonon q-points): 3.2 min on 16 vCPUs (AMD EPYC).", "Together these used 7.0 vCPU-hours."]}}